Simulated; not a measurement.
{"formula": "NiSi2", "space_group": "Fm-3m", "property": "optical response and colour of a metal", "method": {"name": "r²SCAN", "program": "dft", "known_error": "In our tests on 21 metals, its reflectance near 633 nm missed the measured one by 4 percentage points in the median, but by 19 to 28 in copper, TiN and AuAl₂, and in an earlier test by 38 in VN."}, "notes": ["The spectrum is that of independent particles, without local fields or spin–orbit coupling. The free electrons' damping isn't calculated, but taken as 0.1 eV. The transitions between bands are smeared by 0.1 eV, and their lifetimes, which would smooth peaks and dips, are left out.", "A reflectance is a flat surface's at normal incidence, and the colour is that of its mirror reflection in daylight. They and ε are means over polarisations. The film is free-standing and has that mean ε, and the sunlight is AM1.5G. The sphere is far smaller than the wavelength, and a value for a range is a mean over photon energy. The dip is the lowest clear local minimum from 390 to 750 nm, and its place is only rough.", "The lowest plasmon is taken as the first energy at which ε₁ rises through zero with an ε₂ under 2, or under 5 if that zero is sharp. The strongest peak of energy loss can lie far higher. Over 8 eV ε₁ often grazes zero, so the plasmon can be many eV wide, and another zero could have counted. Its energy hasn't been tested against measurement."], "structure": {"cell": {"a": 5.384}, "sites": [["Ni", "4a", 0, 0, 0], ["Si", "8c", 0.25, 0.25, 0.25]], "relaxed_in": "r²SCAN", "starting_structure": "a measured one from the Crystallography Open Database"}, "values": {"unscreened_plasma_energy_of_free_electrons_eV": 5.37, "lowest_plasmon_eV": 20.03, "interband_onset_eV": null, "reflectance_percent": {"450 nm": 51, "550 nm": 45, "633 nm": 40, "650 nm": 38}, "permittivity_at_633_nm": {"ε1": 13, "ε2": 11}, "dip_in_reflectance": {"wavelength_nm": 730, "reflectance_percent": 33}, "interband_ε2": {"0.5 eV": 41, "0.75 eV": 28, "1 eV": 14, "1.25 eV": 10, "1.5 eV": 8.4, "2 eV": 12, "3 eV": 30, "5 eV": 13}, "colour_CIELAB": {"L*": 73, "a*": -1, "b*": -7, "C*": 7}, "sunlight_absorbed_by_an_opaque_piece_percent": 47, "daylight_through_a_10_nm_film_percent": 26, "absorption_of_a_small_sphere_in_water_um2_per_um3": {"400 to 700 nm": 7.5, "700 to 1350 nm": 9.4}, "mean_interband_ε2_from_800_to_2500_nm": 19}, "measured": ["The measured plasma energy is 4.6 eV (quoted by Blaber et al., arXiv:1001.4867, 2010).", "Measured: plasma energy 4.6 eV (Drude fit to optical constants)."], "ground_state": {"method": "r²SCAN", "program": "dft", "energy_above_hull_meV_per_atom": 0, "magnetic_order": "none"}, "notes_on_the_results": {"notes": ["The mean ε₁ first rises through zero at 1.45 eV, but with an ε₂ of 9.5 that is too damped to count as a plasmon. The lowest zero that is sharp, or has little loss, is the plasmon at 20.03 eV.", "Up to 8 eV, the mean ε₂ of the transitions between bands has local peaks of 42 at 0.5 eV, 32 at 3.1 eV and 15 at 5.2 eV. It is already over 1 at 0.3 eV, the lowest energy that is looked at, so no onset is given. A clear window, in which it stays under 1 just above the plasmon, is looked for only where the plasmon lies under 5 eV.", "Between 0.5 and 5 eV, a small sphere of it in water absorbs with its most prominent peak at 1.41 eV, where its cross-section for each volume is 15 μm² per μm³ and ε is −1.2 + 9.8i. By 5 eV that cross-section has risen further, to 33. The sphere's plasmon needs ε₁ near −3.5 and a small ε₂."]}, "run_times": {"this_property": ["r²SCAN single point with independent-particle optics (3 atoms, 12×12×12 k-mesh, 19 empty bands): 20 s on 4 vCPUs (AMD EPYC)."]}}